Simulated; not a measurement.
{"film": "amorphous InGaZnO₄", "defect": "one added H", "method": "Plane-wave PAW DFT in VASP 6.6.1, with the potentials In_d, Ga_d_GW, Zn, O and H, at 450 eV, in a periodic amorphous cell of about 72 metal atoms, made self-consistent at the one k-point (¼, ¼, ¼). Each run begins with a rough one in PBEsol, which in a charged cell gives a BRMIX warning, as it starts from neutral atoms. Every run is a single point at a structure that r²SCAN relaxed in our DFT code, in a cell that a learned potential had quenched. A defect's structure is a minimum from a search about one site. It needn't be the lowest there, nor its charge the stable one. The cell has one defect for about 100 O, and a uniform background cancels any charge. Its O are matched to the perfect film's by the least movement, which also names any vacant site, and a distance from the defect is from the nearest of that site and its H. r²SCAN and LAK are meta-GGAs, and HSE06 is a screened hybrid. A quadrupole coupling, as NMR sees it, is C_Q = eQV_zz/h, where V_zz is the largest principal value in size of the electric field gradient at the nucleus, with the atoms at rest and no spin. η is that tensor's asymmetry, from 0 to 1, and near 1 the sign of C_Q means little. Q is 2.85783 for ²H, −25.58 for ¹⁷O, 772 for ¹¹⁵In, 107 for ⁷¹Ga and 122 for ⁶⁷Zn, in mb (Pyykkö, Mol. Phys. 116, 1328, 2018), the last good to 8%. The cores are frozen, so their polarisation is left out. The atoms described are any H, any hydroxyl's O, the nearest metal to any H on metal and, where electrons are trapped, the nearby metal or pair of metals whose spheres gain most s electrons in r²SCAN. Beside an H, those must also match the metals that hold the electrons in our DFT code. If that leaves no O or no metal, the most changed one is added, which is that within 4 Å whose 1s level the defect moves most, up or down. In, Ga and Zn count as bonded to O within 2.65, 2.35 and 2.5 Å, and to H within 2.45, 2.2 and 2.25, and H to O within 1.3.", "film's_making": "The film is modelled by 8 cubic, periodic and stoichiometric cells of 168 atoms, with no surface and no hydrogen of their own. A learned potential cooled each from a melt, at 10 K/ps from 1,900 to 700 K, at no pressure. r²SCAN relaxed the cells to zero pressure, though a cube keeps a shear stress of about 1 GPa, and aged them: it put a vacancy (neutral, and +2) or a proton at each O, or a hydride beside each metal atom, relaxed, undid that and relaxed again, and kept any form that was over 0.04 eV lower with no O–O or metal–metal bond. A wider search can still find lower ones. A sputtered or ALD film isn't made so, and its structure may differ.", "known_errors": "Against PySCF's r²SCAN with all electrons in 11 small molecules, the gradients at In, Ga and Zn were on average 10 to 12% too small with the usual potentials, and 2 to 4% with semicore ones, which free the next s and p shells. With either they were about 4% too small at O, and 3% too large at H. In four cells of amorphous InGaZnO₄, semicore potentials raised In's by 10%, Ga's by 9% and Zn's by 4%. No value here is corrected for that. In five defects' cells with the usual potentials, a cutoff of 600 eV or four k-points moved an element's in r²SCAN by under 1% on average. No larger cell was tried, and no second code has repeated a film.", "lab_check": "Against seven measured couplings of Zn, Ga and O in crystalline oxides and hydroxides, r²SCAN's median miss was 20%, which misses our bar of 15%, LAK's 20% and HSE06's 18%. r²SCAN's were 20 to 26% too small at three Ga, 43% at the one Zn, and up to 17% too large at three O. With semicore potentials, which we tried afterwards, its median miss was 18%. We found none at In or H, or in a film.", "series": "Quadrupole couplings: added H atoms in amorphous InGaZnO₄", "cell": {"name": "cell 3, site 145", "atoms_with_no_defect": "In24 Ga24 Zn24 O96", "side_Å": 12.92, "film's_density_g/cm³": 5.84}, "charge": "+1", "hydrogen_is": "a hydroxyl", "atoms_within_4_Å_of_the_defect_or_described_below,_by_their_numbers_in_this_cell,_xyz_in_Å": "H 168: 0.00 0.00 0.00; O 145: -0.66 0.28 0.67; O 90: 1.81 0.62 -1.18; O 106: 1.11 -1.95 -0.60; Ga 32: 0.38 1.21 2.01; Ga 44: -1.80 -1.20 1.22; Zn 64: -0.58 -2.06 -1.68; O 159: -0.23 -2.15 2.02; O 144: 2.18 1.13 1.72; Ga 45: 0.89 0.99 -2.71; Ga 34: 2.69 -1.11 -1.16; O 104: -1.77 -2.61 -0.04; O 142: 0.08 -0.65 -3.14; Ga 29: 1.15 -2.87 0.98; O 132: -2.52 -0.83 -1.99; O 122: -0.03 2.96 1.58; O 80: -0.06 2.52 -2.27; Zn 68: -1.93 2.78 0.63; O 83: -0.41 0.76 3.60; In 20: 3.25 1.86 -0.31; O 78: -3.68 -0.76 0.43; Zn 69: 3.38 -0.49 1.84; O 134: -2.67 1.89 2.16; O 164: -2.99 2.40 -0.99", "nuclei": [{"nucleus": "²H of atom 168", "is": "a hydroxyl's H", "neighbours_(and_how_many_O_each_metal_has)": "nearest O at 0.978 and 2.25 Å; its O has Ga at 1.93 Å (4 O), Ga at 1.95 Å (5 O)", "C_Q_MHz": {"r²SCAN": 0.261, "LAK": 0.26, "HSE06": 0.261}, "η": {"r²SCAN": 0.08, "LAK": 0.09, "HSE06": 0.08}}, {"nucleus": "¹⁷O of atom 145", "is": "a hydroxyl's O", "neighbours_(and_how_many_O_each_metal_has)": "Ga at 1.93 Å (4 O), Ga at 1.95 Å (5 O); H at 0.978 Å", "from_the_defect_Å": 0.98, "in_the_perfect_film": "Ga at 1.85 Å (5 O), Ga at 1.86 Å (4 O), Zn at 2.11 Å (5 O)", "moved_from_there_Å": 0.29, "in_the_perfect_film_in_r²SCAN": {"C_Q_MHz": 4.94, "η": 0.55}, "C_Q_MHz": {"r²SCAN": 6.39, "LAK": 6.27, "HSE06": 6.5}, "η": {"r²SCAN": 0.79, "LAK": 0.89, "HSE06": 0.77}}, {"nucleus": "⁷¹Ga of atom 44", "is": "the most changed metal within 4 Å", "neighbours": "O at 1.88, 1.89, 1.95, 1.99 and 2.09 Å; nearest metal Zn at 3.08 Å", "from_the_defect_Å": 2.48, "in_the_perfect_film": "O at 1.85, 1.91, 1.91, 2.05 and 2.12 Å; nearest metal Ga at 3.12 Å", "moved_from_there_Å": 0.13, "in_the_perfect_film_in_r²SCAN": {"C_Q_MHz": 16.5, "η": 0.44}, "C_Q_MHz": {"r²SCAN": -17.7, "LAK": -17.9, "HSE06": -18.5}, "η": {"r²SCAN": 0.58, "LAK": 0.57, "HSE06": 0.56}}], "other_atoms_within_4_Å": {"columns": "the atom (and its neighbours), its distance from the defect in Å, C_Q in MHz in the perfect film in r²SCAN, the same here in r²SCAN, LAK and HSE06, and η here in r²SCAN", "rows": ["O 90 (InGa2) 2.25 4.59 3.58 3.25 3.75 0.26", "O 106 (Ga2Zn) 2.32 6.21 5.67 5.34 5.84 0.26", "Ga 32 (4 O) 2.38 -14.8 16.3 16.7 17.2 0.98", "Zn 64 (5 O) 2.72 10.5 11.3 11.7 11.4 0.54", "O 159 (Ga3) 2.96 4.71 4.65 4.39 4.86 0.54", "O 144 (In2GaZn) 2.99 -3.37 -3.44 -3.27 -3.60 0.37", "Ga 45 (4 O) 3.02 10.0 9.7 9.7 10.1 0.77", "Ga 34 (5 O, was 4 O) 3.13 14.7 8.5 8.7 8.9 0.13", "O 104 (InGaZn2) 3.16 2.57 2.74 2.65 2.73 0.07", "O 142 (InGaZn2) 3.21 -2.95 -3.03 -2.94 -3.09 0.75", "Ga 29 (4 O) 3.24 10.7 10.4 10.4 11.0 0.24", "O 132 (In2Zn2) 3.32 2.49 2.47 2.22 2.71 0.70", "O 122 (InGaZn2) 3.36 -1.55 -1.56 -1.41 -1.70 0.37", "O 80 (GaZn2) 3.39 5.53 5.49 5.05 5.69 0.56", "Zn 68 (4 O, was 5 O) 3.45 -14.5 22.6 23.0 23.0 0.33", "O 83 (Ga2Zn) 3.70 5.26 5.48 5.12 5.67 0.45", "In 20 (6 O) 3.76 -286 282 279 295 0.64", "O 78 (In3Ga) 3.78 -2.30 -2.11 -1.97 -2.23 0.88", "Zn 69 (4 O) 3.88 21.6 20.5 21.0 21.1 0.90", "O 134 (Ga2Zn, was InGa2Zn) 3.92 3.11 4.63 4.31 4.84 0.43", "O 164 (InGaZn2) 3.96 2.67 3.08 2.98 3.15 0.17"]}, "run_times": ["r²SCAN ground state, with core levels and field gradients, in VASP, 2 runs (168 to 169 atoms): 440 to 847 s each on 16 vCPUs (AMD EPYC, Intel Xeon).", "LAK ground state, with core levels and field gradients, in VASP (169 atoms): 783 s on 16 vCPUs (AMD EPYC).", "HSE06 ground state, with core levels and field gradients, in VASP (169 atoms): 4,596 s on 16 vCPUs (Intel Xeon)."]}